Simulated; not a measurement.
{"formula": "RhPdZnGa", "space_group": "P4mm", "property": "optical response and colour of a metal", "method": {"name": "r²SCAN", "program": "dft", "known_error": "In our tests on 21 metals, its reflectance near 633 nm missed the measured one by 4 percentage points in the median, but by 19 to 28 in copper, TiN and AuAl₂, and in an earlier test by 38 in VN."}, "notes": ["The spectrum is that of independent particles, without local fields or spin–orbit coupling. The free electrons' damping isn't calculated, but taken as 0.1 eV. The transitions between bands are smeared by 0.1 eV, and their lifetimes, which would smooth peaks and dips, are left out.", "A reflectance is a flat surface's at normal incidence, and the colour is that of its mirror reflection in daylight. They and ε are means over polarisations. The film is free-standing and has that mean ε, and the sunlight is AM1.5G. The sphere is far smaller than the wavelength, and a value for a range is a mean over photon energy.", "The lowest plasmon is taken as the first energy at which ε₁ rises through zero with an ε₂ under 2, or under 5 if that zero is sharp. The strongest peak of energy loss can lie far higher. Over 8 eV ε₁ often grazes zero, so the plasmon can be many eV wide, and another zero could have counted. Its energy hasn't been tested against measurement."], "structure": {"cell": {"a": 3.043, "c": 5.938}, "sites": [["Rh", "1a", 0, 0, 0], ["Pd", "1a", 0, 0, 0.4902], ["Zn", "1b", 0.5, 0.5, 0.748], ["Ga", "1b", 0.5, 0.5, 0.2334]], "relaxed_in": "r²SCAN", "starting_structure": "a calculated one from the Alexandria database"}, "values": {"unscreened_plasma_energy_of_free_electrons_eV": 5.53, "least_unscreened_plasma_energy_over_polarisations_eV": 4.81, "polarisation_of_plasmon_and_onset": "across c", "lowest_plasmon_eV": 13.92, "interband_onset_eV": null, "reflectance_percent": {"450 nm": 43, "550 nm": 48, "633 nm": 51, "650 nm": 52}, "permittivity_at_633_nm": {"ε1": -2.6, "ε2": 13}, "interband_ε2": {"0.5 eV": 27, "0.75 eV": 32, "1 eV": 23, "1.25 eV": 17, "1.5 eV": 16, "2 eV": 12, "3 eV": 9.4, "5 eV": 5.4}, "plasmonic_quality_−ε1/ε2_at_633_nm": 0.2, "colour_CIELAB": {"L*": 75, "a*": -1, "b*": 5, "C*": 5}, "sunlight_absorbed_by_an_opaque_piece_percent": 42, "daylight_through_a_10_nm_film_percent": 34, "width_of_hyperbolic_range_eV": 0.0, "absorption_of_a_small_sphere_in_water_um2_per_um3": {"400 to 700 nm": 22, "700 to 1350 nm": 7.1}, "mean_interband_ε2_from_800_to_2500_nm": 23}, "ground_state": {"method": "r²SCAN", "program": "dft", "energy_above_hull_meV_per_atom": 37, "magnetic_order": "none"}, "notes_on_the_results": {"notes": ["The free electrons' plasma energy is 5.53 eV (5.9 across c and 4.8 along c). The plasmon is given for light polarised across c, where the crystal conducts best. That polarisation's ε₁ first rises through zero at 3.08 eV, but with an ε₂ of 8.3 that is too damped to count as a plasmon. The lowest zero that is sharp, or has little loss, is the plasmon at 13.92 eV.", "Up to 8 eV, the mean ε₂ of the transitions between bands has a local peak of 9.0 at 5.7 eV. For light polarised across c, the ε₂ of the transitions between bands is already over 1 at 0.3 eV, the lowest energy that is looked at, so no onset is given. A clear window, in which it stays under 1 just above the plasmon, is looked for only where the plasmon lies under 5 eV.", "At 633 nm, by axis, ε is −4.3 + 13i across c and 0.81 + 11i along c. Depending on the polarisation, it reflects 55% across c and 43% along c, a contrast of 12 points.", "Between 0.5 and 5 eV, a small sphere of it in water absorbs with its most prominent peak at 4.80 eV, where its cross-section for each volume is 52 μm² per μm³ and ε is 1.2 + 6.0i for the polarisation that absorbs most. The sphere's plasmon needs ε₁ near −3.5 and a small ε₂.", "From 1.91 eV to 3.08 eV, ε₁ is negative for one polarisation and positive for another, and that is the widest of several such stretches. But to count as hyperbolic it has to be larger in size than ε₂ in both, and no such range is 0.05 eV wide. Within that stretch it comes nearest at 2.07 eV, where ε is −3.3 + 13i across c and 2.9 + 12i along c."]}, "run_times": {"this_property": ["r²SCAN single point with independent-particle optics (4 atoms, 980 k-points, 245-point k-mesh for the optics, 59 bands, k·p interpolation between the k-points): 26 s on 4 vCPUs (AMD EPYC)."]}}